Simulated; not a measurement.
{"formula": "BaAg2Zn4", "space_group": "I4/mmm", "property": "relaxed structure and formation energy", "method": {"name": "r²SCAN", "program": "dft", "known_error": "On alloys and other crystals with few anions or none in our tests, it missed measured formation enthalpies by 0.05 eV per atom and volumes by 1.5% on average. Its competing phases and elements may have used any of our builds. Put on one zero, their energies agreed within 0.13 meV per atom in nine of ten, but about one magnetic run in fifty ended in another state."}, "notes": ["A learned potential took the relaxation's first steps, and DFT finished it. No distortion of lower symmetry was looked for, except any that an order of spins or orbitals brings, so the crystal may be unstable against one.", "The hull is built from a list of measured and predicted phases of these elements, in the same method. Most of those were relaxed by a learned potential and then loosely by DFT, which in a few left the potential's cell as it was.", "In our tests the cohesive energies of 22 transition metals missed by 0.4 eV per atom on average, and a compound carries its elements' errors in proportion.", "The states at the Fermi level are averaged over about 0.1 eV.", "The formation energy is relative to bcc Ba, fcc Ag and hcp Zn.", "Our list of phases has no other structure of this formula, so none was compared."], "structure": {"cell": {"a": 6.986, "c": 5.547}, "sites": [["Ba", "2a", 0, 0, 0], ["Ag", "4d", 0, 0.5, 0.25], ["Zn", "8h", 0.3152, 0.3152, 0]], "relaxed_in": "r²SCAN", "before_relaxation": {"source": "a calculated one from the Alexandria database", "space_group": "I4/mmm", "cell": {"a": 7.079, "c": 5.615}, "sites": [["Ba", "2a", 0, 0, 0], ["Ag", "4d", 0, 0.5, 0.25], ["Zn", "8h", 0.3148, 0.3148, 0]]}}, "values": {"formation_energy_eV_per_atom": -0.121, "energy_above_hull_meV_per_atom": 108, "cohesive_energy_eV_per_atom": 2.07, "band_gap_eV": 0.0, "states_at_fermi_level_per_eV_per_atom": 0.28, "unenhanced_sommerfeld_coefficient_mJ_per_K2_per_mol_of_atoms": 0.67, "density_g_per_cm3": 7.54, "volume_Å3_per_atom": 19.34, "magnetic_order": "none", "dimensions_of_bonding": 3, "is_polar": false, "nearest_neighbours_Å": {"Zn–Zn": 2.58, "Ag–Ag": 2.77, "Ba–Zn": 3.11}, "neighbours": {"Ba": "12 Zn (4 at 3.11 and 8 at 3.32 Å)", "Ag": "2 Ag at 2.77 Å and 8 Zn at 2.90 Å", "Zn": "4 Zn (2 at 2.58 and 2 at 3.06 Å, the nearest two 90° apart), 4 Ag at 2.90 Å and 3 Ba (1 at 3.11 and 2 at 3.32 Å)"}, "shortest_distances_of_other_pairs_Å": {"Ba–Ag": 3.76}, "lowest_mixture_of_other_formulas": [{"formula": "BaZn13", "space_group": "Fm-3c", "share_of_atoms": 0.471, "formation_energy_eV_per_atom": -0.216, "structure_is_from": "the Materials Project"}, {"formula": "BaAg3Zn2", "space_group": "Cmcm", "share_of_atoms": 0.403, "formation_energy_eV_per_atom": -0.225, "structure_is_from": "OQMD"}, {"formula": "BaAg2", "space_group": "P6/mmm", "share_of_atoms": 0.126, "formation_energy_eV_per_atom": -0.291, "structure_is_from": "the Materials Project"}], "energy_above_that_mixture_meV_per_atom": 108}, "notes_on_the_results": {"notes": ["The BaAg₂ in the mixture lies 7 meV per atom below a measured form, which is in space group Imma (COD 2009180).", "No lower state came from starting with parallel spins.", "Its electrons could fill whole bands, but these overlap the next by at least 1.88 eV."]}, "run_times": {"relaxation_and_ground_state": ["The learned potential PET-MAD, first guess at the structure, which DFT may not use (7 atoms): 12 s on 4 vCPUs (AMD EPYC).", "r²SCAN single point, 5 runs (7 atoms): from 9 s (256 k-points, light settings) to 16 s (9×9×9 k-mesh) on 4 vCPUs (Intel Xeon), summing to 64 s.", "r²SCAN relaxation (7 atoms, 7×7×7 k-mesh, 5 steps): 18 s on 4 vCPUs (Intel Xeon).", "r²SCAN single point with band energies (7 atoms, 7×7×7 k-mesh, bands at 150 k-points): 17 s on 4 vCPUs (Intel Xeon).", "Together these used 7.4 vCPU-minutes."]}}